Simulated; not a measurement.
{"material": "amorphous Al₀.₈Si₀.₂O₀.₃₆N₀.₈₃ on InAlAs₂", "family": "amorphous insulators on silicon, germanium and other cubic channels", "design": {"channel": "InAlAs2", "host": "Al", "guest": "Si", "share": 0.2, "nitrogen": 0.7}, "what": "band alignment of amorphous Al₀.₈Si₀.₂O₀.₃₆N₀.₈₃ and InAlAs₂(001), as the mean of 10 stacks", "method": "A stack is periodic, with two abrupt interfaces on InAlAs₂(001), and has no native oxide, interlayer or hydrogen. No fixed charge is added. Both of the channel's faces end in Al and In. The insulator has just enough extra anions to take the electrons of the faces' cut bonds. The channel is an unstrained, ordered cell of eight atoms, and not a random alloy. The insulator was melted and quenched between the faces by the learned potential PET-MAD, with every mass set to 25 u, under restraints that keep the channel whole, its back bonds free of anions, the anions apart and the film unpolarised. Then r²SCAN relaxed it for up to about eight steps at one k-point, with the channel's inner planes held, and lined up the two sides by the potentials at their atoms. The insulator's edges are medians over 6 cells of the glass alone, which PET-MAD quenched and r²SCAN relaxed. They are from PBE0 with 1/ε∞ of exact exchange, in one snapshot of PET-MAD's zero-point and 300 K vibrations. The channel's edges are HSE06's at r²SCAN's lattice, with the valence edge raised as spin–orbit coupling raises r²SCAN's. The code is our DFT code, but for the channel's lattice and spin–orbit shift and the glass's ε∞, which are VASP's. VASP is version 6.6.1, in our patched build r9 for the channel, and our patched build r10 for the permittivity. Stacks and cells of the glass are tested by their structures, with limits of our own, and those that fail are left out of the means. A stack fails if no chain of bonds leads through its insulator, if it holds a molecule of N₂, or if it partly crystallised. A cell of the glass fails for either of the last two reasons, and also counts as partly crystallised if neighbouring cations' bond-order vectors q₆ overlap by over 0.5 on average. One with a bond between two anions is also run in r²SCAN on 2×2×2 k-points, and fails unless it has a gap of at least 0.5 eV there. Any that fail several tests are counted under only one. The method's own check against measurements was made without these tests. PET-MAD gives forces in two ways, as the gradient of its energy and by a quicker direct prediction, which needn't agree with it. The glass alone was quenched with the gradient. The stacks, and the glasses in the method's own check against measurements, were quenched with the direct forces. On average, the middles of the stacks' films are 92% as dense as the glass. The optical permittivity is from r²SCAN in VASP.", "check_against_measurements": {"summary": "This method failed its check, against internal photoemission from one group on 12 channels and photoemission from seven groups on silicon. Between channels, a change in the insulator's conduction edge over the channel's valence edge was 0.68 eV off (root mean square), where 0.5 was allowed and predicting no change gives 0.70. A change of insulator was 0.69 eV off for electrons, against 0.64, and 0.87 for holes, against 0.92. Without silica, both were about twice as far off as predicting no change. Against internal photoemission, the conduction edges of insulators other than silica lay 0.5 eV too low on silicon, on average, and 0.5 eV too high on germanium. Barriers for holes were 0.7 eV too high on average, and Al₂O₃'s and HfO₂'s on silicon 0.9 to 2.3 eV too high. Nine of the alloy channels weren't compared, SiGe among them. The channel's gap, which the barrier for electrons subtracts, is unchecked, as are the density, the permittivity and the bonds.", "properties": {}}, "caveats": ["The potential feels no long-range field, and it sets where the ions near the interface end up, and so the interface's dipole. Melting eight pairs again in r²SCAN moved their mean barriers by up to 0.7 eV, and the standard errors leave that out.", "A stack has a gap if r²SCAN gives it over 0.3 eV at its one k-point. The others are averaged in, and the mean is unsound if they are the majority.", "By our own rule, a cell is partly crystallised if its cations' strongest Bragg peak is over half a perfect crystal's. Glassy ones have 0.15 to 0.4 of it, and some lie between.", "The hybrid's gaps of these glasses can miss those of real films by about 2 eV either way. Silica's is 9.9 eV against a measured 8.9 (Afanas'ev and Stesmans, 2000)."], "percent_of_stacks_with_a_gap": 90.0, "channel_gap_ev": 1.361, "values": {"electron_barrier_ev": 1.685, "hole_barrier_ev": 1.688, "insulator_gap_ev": 4.734, "density_g_cm3": 3.029, "optical_permittivity": 3.804}, "standard_errors_of_sampling": {"electron_barrier_ev": 0.177, "hole_barrier_ev": 0.183, "insulator_gap_ev": 0.059, "density_g_cm3": 0.03, "optical_permittivity": 0.043}, "standard_deviation_between_stacks_ev": 0.538, "with_the_glass_edges_from": {"r2scan": {"electron_barrier_ev": 1.244, "hole_barrier_ev": 0.67}, "hse06": {"electron_barrier_ev": 1.403, "hole_barrier_ev": 1.35}, "dielectric_dependent_pbe0_at_rest": {"electron_barrier_ev": 1.799, "hole_barrier_ev": 1.82}}, "tests_of_the_structures": {"stacks": {"calculated": 10, "passed": 10}, "cells_of_the_glass": {"calculated": 6, "passed": 6}}, "definitions": "The barrier for holes is the channel's valence edge less the insulator's, and that for electrons is the insulator's conduction edge less the channel's. By our own rule, the glass's valence edge passes over one filled level for every 20 anions, which in oxides usually puts it 0.2 to 0.7 eV under the highest, and with nitrogen can put it further. Its conduction edge passes over up to as many empty levels that are spread over fewer than ten atoms.", "run_times": ["r²SCAN and HSE06 on the channel's crystal in our DFT code (8 atoms): 322 s on 16 vCPUs (Intel Xeon).", "melt and quench of the insulator on the channel with PET-MAD, 10 runs (285 atoms): 717 to 1,866 s each on 16 vCPUs (AMD EPYC, Intel Xeon).", "r²SCAN relaxation of the stack in our DFT code, 10 runs (285 atoms): 189 to 485 s each on 16 vCPUs (AMD EPYC, Intel Xeon).", "melt, quench and vibrations of the glass with PET-MAD, on its energy's gradient, 6 runs (131 atoms): 5,900 to 5,985 s each on 4 vCPUs (AMD EPYC).", "r²SCAN relaxation of the glass in our DFT code, 6 runs (131 atoms): 82 to 400 s each on 16 vCPUs (AMD EPYC, Intel Xeon).", "levels of the glass in our DFT code, once with HSE06 and twice with dielectric-dependent PBE0, 6 runs (131 atoms): 157 to 368 s each on 16 vCPUs (AMD EPYC, Intel Xeon)."]}